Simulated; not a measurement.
{"formula": "CaMg4V3O12", "space_group": "Cc", "property": "band gap", "method": {"name": "HSE06, without phonons or spin–orbit coupling", "program": "dft", "known_error": "In our tests on seven magnetic oxides of Ti or V, HSE06's gap was 0.9 to 2.2 eV wider than the measured one."}, "notes": ["The least direct gap is taken within one spin.", "Excitations within a partly filled d shell can absorb light far below this gap.", "Coordinates of k are in the reciprocal axes of the conventional cell.", "The remaining notes are on the crystal's structure and ground state.", "r²SCAN+U can choose the wrong magnetic order, or give one to a crystal that really has none.", "A U can give moments to a compound with one d electron that really has none, as it does the metal SrVO₃, and VO₂, whose ions really pair."], "caution": "The crystal's structure or ground state is in some doubt; see the notes after the results.", "values": {"band_gap_eV": 2.69, "gap_type": "indirect", "valence_top_at": "zone-boundary point k = (0, 1, 0)", "conduction_bottom_at": "Γ", "least_direct_gap_eV": 2.73, "least_direct_gap_at": "Γ", "sizes_of_the_largest_moments_within_atomic_spheres_μB": {"V": 0.75}}, "structure": {"cell": {"a": 9.75, "b": 9.747, "c": 10.698, "beta": 116.22}, "sites": [["Ca", "4a", 0.0005, 0.131, 0.0004], ["Mg", "4a", 0.125, 0.3741, 0.2544], ["Mg", "4a", 0.1266, 0.131, 0.747], ["Mg", "4a", 0.2176, 0.3686, 0.9547], ["Mg", "4a", 0.2711, 0.1269, 0.5462], ["V", "4a", 0.3319, 0.1633, 0.2504], ["V", "4a", 0.4189, 0.4237, 0.75], ["V", "4a", 0.4948, 0.1213, 1.0005], ["O", "4a", 0.0202, 0.2667, 0.816], ["O", "4a", 0.0676, 0.4618, 0.4017], ["O", "4a", 0.0897, 0.0218, 0.3791], ["O", "4a", 0.1213, 0.2517, 0.59], ["O", "4a", 0.1974, 0.2803, 0.1197], ["O", "4a", 0.2288, 0.0086, 0.1775], ["O", "4a", 0.2859, 0.2324, 0.3873], ["O", "4a", 0.2899, 0.4696, 0.8126], ["O", "4a", 0.3216, 0.1986, 0.9086], ["O", "4a", 0.4043, 0.4733, 0.1145], ["O", "4a", 0.4399, 0.2625, 0.6946], ["O", "4a", 0.4664, 0.001, 0.6014]], "relaxed_in": "r²SCAN+U (U = 1 eV on V)", "starting_structure": "a guess, made by putting other elements into another crystal's structure, and relaxing or resizing it with learned potentials"}, "ground_state": {"method": "r²SCAN+U", "program": "dft", "energy_above_hull_meV_per_atom": 4, "band_gap_eV": 1.17, "magnetic_order": "ferromagnetic", "kind_of_order_is_decided_in_this_method": false}, "notes_on_the_results": {"notes": ["Both edges belong to the majority spin.", "The remaining notes are on the crystal's structure and ground state.", "The magnetic order is undecided, since the lowest states are too close to rank with confidence."]}, "run_times": {"this_property": ["HSE06 single point with band energies (40 atoms, 18 k-points, bands at 4 k-points, spin-polarised): 2.7 min on 16 vCPUs (AMD EPYC)."]}}